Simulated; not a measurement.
{"material": "amorphous B₀.₆Al₀.₄O₁.₅ on InP", "family": "amorphous insulators on silicon, germanium and other cubic channels", "design": {"channel": "InP", "host": "B", "guest": "Al", "share": 0.4, "nitrogen": 0}, "what": "one periodic stack of amorphous B₀.₆Al₀.₄O₁.₅ and InP(001), with two interfaces", "formula": "Al28In48B42O117P40", "method": "A stack is periodic, with two abrupt interfaces on InP(001), and has no native oxide, interlayer, hydrogen or fixed charge. Both of the channel's faces end in In. The insulator has just enough extra anions to take the electrons of the faces' cut bonds. The insulator was melted and quenched between the faces by the learned potential PET-MAD, with every mass set to 25 u, under restraints that keep the channel whole, its back bonds free of anions, the anions apart and the film unpolarised. Then r²SCAN relaxed it for up to about eight steps at one k-point, with the channel's inner planes held, and lined up the two sides by the potentials at their atoms. The insulator's edges are medians over 6 cells of the glass alone, which PET-MAD quenched and r²SCAN relaxed. They are from PBE0 with 1/ε∞ of exact exchange, in one snapshot of PET-MAD's zero-point and 300 K vibrations. The channel's edges are HSE06's at r²SCAN's lattice, with the valence edge raised as spin–orbit coupling raises r²SCAN's. The code is our DFT code, but for the channel's lattice and spin–orbit shift and the glass's ε∞, which are VASP's.", "check_against_measurements": {"summary": "This method failed its check, against internal photoemission from one group on 12 channels and photoemission from seven groups on silicon. Between channels, a change in the insulator's conduction edge over the channel's valence edge was 0.68 eV off (root mean square), where 0.5 was allowed and predicting no change gives 0.70. A change of insulator was 0.69 eV off for electrons, against 0.64, and 0.87 for holes, against 0.92. Without silica, both were about twice as far off as predicting no change. Against internal photoemission, the conduction edges of insulators other than silica lay 0.5 eV too low on silicon, on average, and 0.5 eV too high on germanium. Barriers for holes were 0.7 eV too high on average, and Al₂O₃'s and HfO₂'s on silicon 0.9 to 2.3 eV too high. Nine of the alloy channels weren't compared, SiGe among them. The channel's gap, which the barrier for electrons subtracts, is unchecked, as are the density, the permittivity and the bonds.", "properties": {}}, "caveats": ["The potential feels no long-range field, and it sets where the ions near the interface end up, and so the interface's dipole. Melting eight pairs again in r²SCAN moved their mean barriers by up to 0.7 eV, and the standard errors leave that out.", "A stack has a gap if r²SCAN gives it over 0.3 eV at its one k-point. The others are averaged in, and the mean is unsound if they are the majority.", "By our own rule, a cell is partly crystallised if its cations' strongest Bragg peak is over half a perfect crystal's. Glassy ones have 0.15 to 0.4 of it, and some lie between.", "The hybrid's gaps of these glasses can miss those of real films by about 2 eV either way. Silica's is 9.9 eV against a measured 8.9 (Afanas'ev and Stesmans, 2000)."], "this_stack": {"electron_barrier_ev": 4.581, "hole_barrier_ev": 2.91, "r2scan_gap_at_one_k_point_ev": 1.321}, "mean_of_all_stacks": {"electron_barrier_ev": 4.409, "hole_barrier_ev": 3.082, "percent_with_a_gap": 100.0}, "partly_crystallised": false, "strongest_bragg_peak_of_the_cations": 0.152, "mean_atom_of_the_channel_faces": {"bonds_to_insulator_anions": 2.625, "bonds_to_insulator_cations": 0.312, "bonds_along_the_face": 0.0, "share_with_under_four_bonds": 0.0}, "largest_force_left_ev_angstrom": 0.131, "quench_ps": 13.8, "structure_from_learned_potential": {"lattice_angstrom": [[11.81, 0.0, 0.0], [0.0, 11.81, 0.0], [0.0, 0.0, 33.859]], "sites_fractional": [["In", 0.96, 0.967, 0.4308], ["In", 0.251, 0.2316, 0.4281], ["In", 0.029, 0.4938, 0.4367], ["In", 0.2548, 0.7323, 0.4294], ["In", 0.5201, 0.0044, 0.4315], ["In", 0.7391, 0.253, 0.4356], ["In", 0.5136, 0.5227, 0.4374], ["In", 0.7519, 0.7534, 0.4209], ["P", 0.135, 0.3717, 0.3891], ["P", 0.3813, 0.1142, 0.3892], ["P", 0.1175, 0.8653, 0.3942], ["P", 0.3837, 0.6213, 0.3864], ["P", 0.6178, 0.3808, 0.3926], ["P", 0.867, 0.1261, 0.3926], ["P", 0.6255, 0.8816, 0.3842], ["P", 0.8884, 0.6126, 0.3934], ["In", 0.9974, 0.2474, 0.3493], ["In", 0.244, 0.9932, 0.3489], ["In", 0.9988, 0.7454, 0.3477], ["In", 0.253, 0.5012, 0.3464], ["In", 0.5001, 0.2524, 0.3481], ["In", 0.7541, 0.0073, 0.3456], ["In", 0.4993, 0.7514, 0.3456], ["In", 0.7497, 0.4967, 0.349], ["P", 0.125, 0.125, 0.3052], ["P", 0.375, 0.375, 0.3052], ["P", 0.125, 0.625, 0.3052], ["P", 0.375, 0.875, 0.3052], ["P", 0.625, 0.125, 0.3052], ["P", 0.875, 0.375, 0.3052], ["P", 0.625, 0.625, 0.3052], ["P", 0.875, 0.875, 0.3052], ["In", 0.0, 0.0, 0.2616], ["In", 0.25, 0.25, 0.2616], ["In", 0.0, 0.5, 0.2616], ["In", 0.25, 0.75, 0.2616], ["In", 0.5, 0.0, 0.2616], ["In", 0.75, 0.25, 0.2616], ["In", 0.5, 0.5, 0.2616], ["In", 0.75, 0.75, 0.2616], ["P", 0.125, 0.375, 0.218], ["P", 0.375, 0.125, 0.218], ["P", 0.125, 0.875, 0.218], ["P", 0.375, 0.625, 0.218], ["P", 0.625, 0.375, 0.218], ["P", 0.875, 0.125, 0.218], ["P", 0.625, 0.875, 0.218], ["P", 0.875, 0.625, 0.218], ["In", 0.0, 0.25, 0.1744], ["In", 0.25, 0.0, 0.1744], ["In", 0.0, 0.75, 0.1744], ["In", 0.25, 0.5, 0.1744], ["In", 0.5, 0.25, 0.1744], ["In", 0.75, 0.0, 0.1744], ["In", 0.5, 0.75, 0.1744], ["In", 0.75, 0.5, 0.1744], ["P", 0.125, 0.125, 0.1308], ["P", 0.375, 0.375, 0.1308], ["P", 0.125, 0.625, 0.1308], ["P", 0.375, 0.875, 0.1308], ["P", 0.625, 0.125, 0.1308], ["P", 0.875, 0.375, 0.1308], ["P", 0.625, 0.625, 0.1308], ["P", 0.875, 0.875, 0.1308], ["In", 0.0054, 0.9984, 0.0846], ["In", 0.261, 0.2372, 0.0863], ["In", 0.0056, 0.4979, 0.0876], ["In", 0.2493, 0.7507, 0.0844], ["In", 0.5015, 0.9993, 0.0865], ["In", 0.7589, 0.2405, 0.0859], ["In", 0.5014, 0.5007, 0.0865], ["In", 0.7519, 0.7498, 0.0862], ["P", 0.1351, 0.3691, 0.0476], ["P", 0.3836, 0.1152, 0.0375], ["P", 0.1371, 0.8842, 0.0377], ["P", 0.3777, 0.6243, 0.0415], ["P", 0.6308, 0.3701, 0.0453], ["P", 0.8808, 0.1179, 0.0384], ["P", 0.629, 0.88, 0.0434], ["P", 0.8933, 0.6352, 0.0449], ["In", 0.018, 0.2504, 0.0023], ["In", 0.2682, 0.9898, 0.9857], ["In", 0.0005, 0.7659, 0.996], ["In", 0.2667, 0.4765, 0.002], ["In", 0.5093, 0.254, 0.999], ["In", 0.7446, 0.9949, 0.9925], ["In", 0.4988, 0.7624, 0.0002], ["In", 0.768, 0.4975, 0.0101], ["O", 0.8422, 0.6525, 0.716], ["Al", 0.9037, 0.4875, 0.8283], ["O", 0.2386, 0.2679, 0.731], ["B", 0.5131, 0.1079, 0.7739], ["O", 0.8472, 0.1367, 0.5506], ["B", 0.7026, 0.9032, 0.5741], ["O", 0.0943, 0.7851, 0.5738], ["Al", 0.5707, 0.001, 0.535], ["O", 0.2173, 0.6246, 0.912], ["O", 0.6428, 0.2987, 0.4871], ["B", 0.425, 0.8122, 0.7889], ["B", 0.6681, 0.6316, 0.4843], ["O", 0.6742, 0.1425, 0.9705], ["Al", 0.3577, 0.8705, 0.9119], ["Al", 0.541, 0.4744, 0.601], ["O", 0.7508, 0.817, 0.5922], ["B", 0.4483, 0.2374, 0.6377], ["B", 0.9425, 0.4197, 0.9468], ["Al", 0.7586, 0.6421, 0.8082], ["O", 0.2292, 0.4694, 0.5176], ["O", 0.8354, 0.866, 0.4581], ["B", 0.9069, 0.0612, 0.6627], ["O", 0.4507, 0.9184, 0.6548], ["B", 0.5457, 0.6624, 0.8309], ["O", 0.33, 0.5929, 0.8575], ["O", 0.3095, 0.4434, 0.9058], ["O", 0.8907, 0.396, 0.9818], ["O", 0.5747, 0.1514, 0.532], ["B", 0.372, 0.2623, 0.5042], ["O", 0.3351, 0.8531, 0.5192], ["O", 0.4812, 0.5384, 0.7084], ["O", 0.8727, 0.3685, 0.4523], ["Al", 0.3132, 0.5154, 0.8089], ["B", 0.7173, 0.0898, 0.7513], ["O", 0.0701, 0.8579, 0.8169], ["O", 0.6823, 0.7712, 0.7089], ["B", 0.977, 0.9184, 0.8069], ["O", 0.0246, 0.3322, 0.9389], ["Al", 0.6834, 0.4079, 0.5195], ["Al", 0.9505, 0.0964, 0.7442], ["B", 0.7537, 0.6889, 0.6959], ["O", 0.4762, 0.3589, 0.7407], ["B", 0.0071, 0.2465, 0.9114], ["Al", 0.6139, 0.312, 0.7616], ["O", 0.685, 0.2384, 0.6092], ["B", 0.2465, 0.1208, 0.8179], ["O", 0.4238, 0.7378, 0.8958], ["O", 0.3275, 0.1815, 0.8412], ["B", 0.4625, 0.6108, 0.6787], ["O", 0.2034, 0.5837, 0.7884], ["O", 0.8584, 0.3604, 0.8473], ["O", 0.7631, 0.2852, 0.6718], ["O", 0.8213, 0.5974, 0.8546], ["B", 0.9017, 0.39, 0.4913], ["B", 0.7383, 0.5207, 0.621], ["B", 0.8268, 0.3009, 0.8781], ["O", 0.5229, 0.0572, 0.8086], ["O", 0.8483, 0.5028, 0.611], ["O", 0.4981, 0.9468, 0.4911], ["O", 0.6304, 0.9866, 0.5881], ["Al", 0.3802, 0.2458, 0.7241], ["O", 0.9847, 0.0417, 0.4857], ["O", 0.8624, 0.0811, 0.6297], ["O", 0.6163, 0.3225, 0.8113], ["O", 0.5242, 0.2709, 0.9371], ["B", 0.1594, 0.2117, 0.7518], ["B", 0.2819, 0.5465, 0.8942], ["O", 0.0208, 0.4119, 0.4941], ["Al", 0.6696, 0.7163, 0.6176], ["Al", 0.317, 0.4177, 0.5595], ["O", 0.0707, 0.1924, 0.5131], ["Al", 0.5948, 0.2743, 0.8569], ["O", 0.8123, 0.1494, 0.7464], ["Al", 0.2123, 0.875, 0.8225], ["O", 0.3922, 0.2943, 0.5423], ["O", 0.2781, 0.8033, 0.8629], ["O", 0.6232, 0.1218, 0.4605], ["O", 0.1148, 0.1311, 0.4442], ["O", 0.5174, 0.8299, 0.7683], ["O", 0.6153, 0.6733, 0.45], ["O", 0.422, 0.5279, 0.7751], ["B", 0.1447, 0.6333, 0.9444], ["B", 0.1396, 0.4201, 0.5962], ["B", 0.185, 0.1792, 0.933], ["O", 0.3092, 0.3724, 0.8212], ["B", 0.0235, 0.8657, 0.5568], ["O", 0.9243, 0.4989, 0.9197], ["Al", 0.4951, 0.9945, 0.6144], ["B", 0.7869, 0.3628, 0.7042], ["Al", 0.9733, 0.0826, 0.5375], ["O", 0.1897, 0.1521, 0.787], ["B", 0.3575, 0.7167, 0.8589], ["O", 0.7042, 0.9131, 0.5319], ["O", 0.8312, 0.4039, 0.5214], ["O", 0.4185, 0.1337, 0.7546], ["O", 0.6127, 0.6306, 0.8025], ["O", 0.6149, 0.157, 0.755], ["O", 0.4439, 0.7277, 0.825], ["Al", 0.3874, 0.3262, 0.924], ["O", 0.5357, 0.7747, 0.6191], ["O", 0.9533, 0.0354, 0.6944], ["O", 0.9106, 0.3096, 0.6036], ["O", 0.1613, 0.1567, 0.9712], ["O", 0.2627, 0.2756, 0.4885], ["O", 0.3724, 0.8525, 0.4501], ["O", 0.7085, 0.5374, 0.9373], ["Al", 0.1357, 0.3348, 0.5167], ["O", 0.0415, 0.9781, 0.5631], ["O", 0.2637, 0.8934, 0.5829], ["O", 0.0445, 0.5046, 0.82], ["B", 0.3449, 0.9043, 0.556], ["O", 0.7032, 0.3782, 0.7303], ["O", 0.9758, 0.9871, 0.7755], ["O", 0.3201, 0.8509, 0.7875], ["B", 0.7964, 0.8297, 0.9448], ["O", 0.1374, 0.5505, 0.9721], ["O", 0.5494, 0.6664, 0.9398], ["Al", 0.5682, 0.0058, 0.854], ["O", 0.4141, 0.2283, 0.674], ["O", 0.3901, 0.859, 0.9639], ["O", 0.0414, 0.4598, 0.6092], ["O", 0.6006, 0.3842, 0.5602], ["O", 0.0997, 0.1814, 0.9042], ["O", 0.4398, 0.9751, 0.8819], ["O", 0.4402, 0.967, 0.5643], ["O", 0.6774, 0.9108, 0.8445], ["O", 0.632, 0.5243, 0.4921], ["O", 0.7041, 0.978, 0.7509], ["B", 0.4772, 0.8062, 0.6528], ["O", 0.7302, 0.6439, 0.657], ["O", 0.4198, 0.5237, 0.57], ["O", 0.4518, 0.2192, 0.4796], ["O", 0.8329, 0.5337, 0.7841], ["B", 0.6377, 0.6056, 0.9572], ["B", 0.772, 0.8772, 0.8251], ["B", 0.4004, 0.8809, 0.4875], ["B", 0.4574, 0.4793, 0.7424], ["B", 0.2663, 0.5272, 0.4839], ["O", 0.2435, 0.4694, 0.6051], ["B", 0.93, 0.4197, 0.6088], ["O", 0.447, 0.7258, 0.6806], ["O", 0.3751, 0.5185, 0.4737], ["O", 0.6395, 0.6229, 0.9963], ["O", 0.469, 0.3336, 0.6146], ["Al", 0.8139, 0.8233, 0.5087], ["O", 0.6618, 0.5799, 0.5943], ["O", 0.052, 0.2004, 0.7402], ["B", 0.2015, 0.7933, 0.5876], ["O", 0.1844, 0.5884, 0.4613], ["O", 0.2578, 0.7055, 0.6034], ["O", 0.8767, 0.8723, 0.9723], ["O", 0.8786, 0.9128, 0.8309], ["O", 0.0847, 0.73, 0.9459], ["O", 0.2955, 0.1963, 0.9176], ["B", 0.3617, 0.2967, 0.8424], ["O", 0.4522, 0.5619, 0.6406], ["Al", 0.6456, 0.1934, 0.9247], ["O", 0.4503, 0.3117, 0.8692], ["Al", 0.3377, 0.5888, 0.6085], ["Al", 0.6599, 0.8389, 0.7542], ["O", 0.574, 0.6349, 0.87], ["O", 0.1606, 0.3362, 0.5679], ["O", 0.7569, 0.79, 0.7948], ["O", 0.6088, 0.1327, 0.878], ["O", 0.4769, 0.1441, 0.6121], ["Al", 0.9049, 0.5346, 0.7366], ["O", 0.8195, 0.7351, 0.9239], ["O", 0.9408, 0.8284, 0.532], ["O", 0.6665, 0.4286, 0.6353], ["B", 0.5733, 0.1988, 0.4902], ["B", 0.0943, 0.548, 0.7861], ["O", 0.2348, 0.0207, 0.8392], ["Al", 0.8265, 0.1919, 0.5967], ["O", 0.9022, 0.2269, 0.8967], ["O", 0.715, 0.3008, 0.8923], ["B", 0.0642, 0.1262, 0.4792], ["Al", 0.8191, 0.5985, 0.9072], ["O", 0.3703, 0.3595, 0.9758], ["O", 0.6991, 0.8911, 0.9434], ["O", 0.0422, 0.5522, 0.7506], ["B", 0.7039, 0.3157, 0.6403], ["O", 0.257, 0.9808, 0.9216], ["B", 0.5209, 0.6787, 0.9017], ["Al", 0.5454, 0.249, 0.5753], ["O", 0.7517, 0.6897, 0.5016], ["O", 0.8835, 0.4199, 0.704], ["Al", 0.3177, 0.0707, 0.8835]]}, "structure_after_r2scan": {"lattice_angstrom": [[11.81, 0.0, 0.0], [0.0, 11.81, 0.0], [0.0, 0.0, 33.859]], "sites_fractional": [["In", 0.9562, 0.9704, 0.4354], ["In", 0.2445, 0.2286, 0.4322], ["In", 0.023, 0.4934, 0.4395], ["In", 0.2522, 0.7326, 0.4322], ["In", 0.5153, 0.0036, 0.4361], ["In", 0.7309, 0.2536, 0.4399], ["In", 0.5097, 0.5265, 0.4423], ["In", 0.7513, 0.7559, 0.4246], ["P", 0.1326, 0.3715, 0.392], ["P", 0.3786, 0.1143, 0.3924], ["P", 0.114, 0.8672, 0.3972], ["P", 0.3824, 0.6223, 0.389], ["P", 0.6133, 0.3827, 0.3958], ["P", 0.8622, 0.1272, 0.3954], ["P", 0.6229, 0.8828, 0.3874], ["P", 0.8861, 0.6141, 0.3955], ["In", 0.9959, 0.2462, 0.3506], ["In", 0.2434, 0.993, 0.3501], ["In", 0.9989, 0.7459, 0.3488], ["In", 0.2525, 0.5004, 0.3478], ["In", 0.4992, 0.252, 0.3495], ["In", 0.7528, 0.0063, 0.3469], ["In", 0.4991, 0.7509, 0.3468], ["In", 0.7476, 0.4955, 0.3504], ["P", 0.125, 0.125, 0.3052], ["P", 0.375, 0.375, 0.3052], ["P", 0.125, 0.625, 0.3052], ["P", 0.375, 0.875, 0.3052], ["P", 0.625, 0.125, 0.3052], ["P", 0.875, 0.375, 0.3052], ["P", 0.625, 0.625, 0.3052], ["P", 0.875, 0.875, 0.3052], ["In", 0.0, 0.0, 0.2616], ["In", 0.25, 0.25, 0.2616], ["In", 0.0, 0.5, 0.2616], ["In", 0.25, 0.75, 0.2616], ["In", 0.5, 0.0, 0.2616], ["In", 0.75, 0.25, 0.2616], ["In", 0.5, 0.5, 0.2616], ["In", 0.75, 0.75, 0.2616], ["P", 0.125, 0.375, 0.218], ["P", 0.375, 0.125, 0.218], ["P", 0.125, 0.875, 0.218], ["P", 0.375, 0.625, 0.218], ["P", 0.625, 0.375, 0.218], ["P", 0.875, 0.125, 0.218], ["P", 0.625, 0.875, 0.218], ["P", 0.875, 0.625, 0.218], ["In", 0.0, 0.25, 0.1744], ["In", 0.25, 0.0, 0.1744], ["In", 0.0, 0.75, 0.1744], ["In", 0.25, 0.5, 0.1744], ["In", 0.5, 0.25, 0.1744], ["In", 0.75, 0.0, 0.1744], ["In", 0.5, 0.75, 0.1744], ["In", 0.75, 0.5, 0.1744], ["P", 0.125, 0.125, 0.1308], ["P", 0.375, 0.375, 0.1308], ["P", 0.125, 0.625, 0.1308], ["P", 0.375, 0.875, 0.1308], ["P", 0.625, 0.125, 0.1308], ["P", 0.875, 0.375, 0.1308], ["P", 0.625, 0.625, 0.1308], ["P", 0.875, 0.875, 0.1308], ["In", 0.0021, 0.001, 0.0855], ["In", 0.2584, 0.239, 0.0864], ["In", 0.0025, 0.5002, 0.088], ["In", 0.2477, 0.7514, 0.0852], ["In", 0.4974, 0.0019, 0.0871], ["In", 0.7559, 0.2435, 0.0865], ["In", 0.4994, 0.5029, 0.0863], ["In", 0.7483, 0.7511, 0.0864], ["P", 0.1305, 0.371, 0.0489], ["P", 0.3754, 0.1134, 0.0386], ["P", 0.1301, 0.8828, 0.0403], ["P", 0.3727, 0.6249, 0.0421], ["P", 0.6274, 0.3711, 0.0458], ["P", 0.8763, 0.1208, 0.04], ["P", 0.6232, 0.8811, 0.0449], ["P", 0.8853, 0.6323, 0.0456], ["In", 0.0111, 0.2542, 0.0043], ["In", 0.2548, 0.9883, 0.9888], ["In", 0.9914, 0.7652, 0.9994], ["In", 0.2579, 0.4795, 0.0026], ["In", 0.5024, 0.2522, 0.0019], ["In", 0.7381, 1.0, 0.9961], ["In", 0.491, 0.766, 0.0021], ["In", 0.762, 0.4963, 0.0087], ["O", 0.8346, 0.6441, 0.7161], ["Al", 0.89, 0.4892, 0.8315], ["O", 0.2169, 0.2724, 0.737], ["B", 0.4905, 0.1048, 0.7767], ["O", 0.8372, 0.1417, 0.5582], ["B", 0.6923, 0.906, 0.5808], ["O", 0.0814, 0.7949, 0.5816], ["Al", 0.5629, 0.0032, 0.5402], ["O", 0.21, 0.6299, 0.9175], ["O", 0.6335, 0.3009, 0.4921], ["B", 0.409, 0.8066, 0.792], ["B", 0.6652, 0.6342, 0.4898], ["O", 0.6619, 0.1453, 0.9743], ["Al", 0.3423, 0.8689, 0.915], ["Al", 0.5313, 0.4744, 0.6058], ["O", 0.7364, 0.8193, 0.6001], ["B", 0.4309, 0.2382, 0.6421], ["B", 0.9424, 0.4253, 0.9478], ["Al", 0.745, 0.6425, 0.8111], ["O", 0.2225, 0.4733, 0.5212], ["O", 0.8329, 0.8657, 0.4636], ["B", 0.8918, 0.0654, 0.671], ["O", 0.441, 0.9236, 0.661], ["B", 0.5331, 0.6591, 0.8341], ["O", 0.3192, 0.5905, 0.8631], ["O", 0.2969, 0.4474, 0.9143], ["O", 0.8926, 0.3968, 0.9831], ["O", 0.5647, 0.1537, 0.5375], ["B", 0.3618, 0.2651, 0.5091], ["O", 0.3295, 0.8519, 0.5241], ["O", 0.4598, 0.5479, 0.7164], ["O", 0.8638, 0.3692, 0.4568], ["Al", 0.295, 0.5141, 0.8149], ["B", 0.6959, 0.0865, 0.7561], ["O", 0.054, 0.8546, 0.8247], ["O", 0.6696, 0.7597, 0.714], ["B", 0.9618, 0.917, 0.8144], ["O", 0.023, 0.3401, 0.9376], ["Al", 0.6744, 0.4096, 0.5249], ["Al", 0.9312, 0.0986, 0.753], ["B", 0.7405, 0.6799, 0.6996], ["O", 0.4561, 0.359, 0.7439], ["B", 0.9965, 0.2495, 0.913], ["Al", 0.5915, 0.3086, 0.7651], ["O", 0.6705, 0.2407, 0.6158], ["B", 0.2311, 0.1182, 0.8217], ["O", 0.4144, 0.7367, 0.8998], ["O", 0.3116, 0.1802, 0.8449], ["B", 0.4443, 0.6151, 0.6848], ["O", 0.1892, 0.59, 0.7948], ["O", 0.8406, 0.3658, 0.8518], ["O", 0.7412, 0.284, 0.6792], ["O", 0.8098, 0.6017, 0.8575], ["B", 0.8927, 0.3935, 0.4953], ["B", 0.7235, 0.5319, 0.6321], ["B", 0.8105, 0.302, 0.8817], ["O", 0.5007, 0.0498, 0.8108], ["O", 0.8364, 0.5127, 0.6238], ["O", 0.4924, 0.9467, 0.4964], ["O", 0.6214, 0.9905, 0.5948], ["Al", 0.3572, 0.2474, 0.7276], ["O", 0.9693, 0.0497, 0.4906], ["O", 0.852, 0.0884, 0.6375], ["O", 0.5923, 0.3174, 0.8148], ["O", 0.51, 0.267, 0.9398], ["B", 0.1383, 0.2149, 0.7579], ["B", 0.2716, 0.5485, 0.9001], ["O", 0.0115, 0.4185, 0.4979], ["Al", 0.6496, 0.7166, 0.6209], ["Al", 0.3046, 0.4211, 0.5642], ["O", 0.0581, 0.1995, 0.5174], ["Al", 0.5753, 0.2727, 0.8608], ["O", 0.7915, 0.1469, 0.757], ["Al", 0.1975, 0.8711, 0.8269], ["O", 0.3798, 0.2969, 0.5475], ["O", 0.2667, 0.8012, 0.8673], ["O", 0.615, 0.1229, 0.4662], ["O", 0.1073, 0.1303, 0.4498], ["O", 0.5012, 0.8236, 0.7714], ["O", 0.6179, 0.6732, 0.4542], ["O", 0.4076, 0.5192, 0.7829], ["B", 0.1354, 0.6441, 0.9488], ["B", 0.1241, 0.4252, 0.6003], ["B", 0.17, 0.176, 0.9361], ["O", 0.2809, 0.3731, 0.8289], ["B", 0.0145, 0.8774, 0.5637], ["O", 0.9219, 0.5109, 0.9234], ["Al", 0.4844, 0.9962, 0.6196], ["B", 0.7691, 0.3598, 0.7111], ["Al", 0.9618, 0.0899, 0.5425], ["O", 0.1719, 0.1507, 0.7916], ["B", 0.3472, 0.7146, 0.8631], ["O", 0.6951, 0.9152, 0.5387], ["O", 0.8227, 0.4061, 0.5258], ["O", 0.3956, 0.1361, 0.7587], ["O", 0.5997, 0.6256, 0.8057], ["O", 0.5927, 0.1532, 0.7583], ["O", 0.4311, 0.7242, 0.829], ["Al", 0.3735, 0.3241, 0.9281], ["O", 0.5175, 0.7767, 0.6244], ["O", 0.9317, 0.037, 0.7035], ["O", 0.8904, 0.3187, 0.6127], ["O", 0.1477, 0.1567, 0.9747], ["O", 0.2532, 0.2779, 0.4928], ["O", 0.3683, 0.8518, 0.4551], ["O", 0.7075, 0.5444, 0.9423], ["Al", 0.1259, 0.3407, 0.5201], ["O", 0.0371, 0.9898, 0.5684], ["O", 0.2579, 0.8932, 0.5879], ["O", 0.0312, 0.5043, 0.8244], ["B", 0.3386, 0.9032, 0.5607], ["O", 0.6867, 0.3794, 0.7376], ["O", 0.9633, 0.9915, 0.7846], ["O", 0.3039, 0.8446, 0.7917], ["B", 0.7907, 0.8368, 0.9482], ["O", 0.1251, 0.5661, 0.9783], ["O", 0.5538, 0.683, 0.9421], ["Al", 0.5495, 0.0037, 0.8563], ["O", 0.3891, 0.2292, 0.6777], ["O", 0.3754, 0.8578, 0.9672], ["O", 0.027, 0.4645, 0.6148], ["O", 0.5905, 0.3844, 0.5655], ["O", 0.0833, 0.1754, 0.9079], ["O", 0.4248, 0.9741, 0.8858], ["O", 0.4331, 0.9667, 0.5694], ["O", 0.6586, 0.9078, 0.848], ["O", 0.6251, 0.5286, 0.4986], ["O", 0.6829, 0.9748, 0.7526], ["B", 0.4617, 0.8101, 0.6584], ["O", 0.7061, 0.6358, 0.6611], ["O", 0.4083, 0.5249, 0.5765], ["O", 0.4424, 0.2211, 0.485], ["O", 0.8219, 0.5369, 0.7873], ["B", 0.6356, 0.6166, 0.9607], ["B", 0.7541, 0.8749, 0.829], ["B", 0.3958, 0.8799, 0.4924], ["B", 0.4388, 0.4794, 0.7481], ["B", 0.2618, 0.5322, 0.4879], ["O", 0.2295, 0.4716, 0.6098], ["B", 0.914, 0.4286, 0.6171], ["O", 0.4322, 0.7311, 0.6868], ["O", 0.3728, 0.5302, 0.4801], ["O", 0.6309, 0.6273, 1.0], ["O", 0.457, 0.3348, 0.6202], ["Al", 0.806, 0.828, 0.5142], ["O", 0.6479, 0.58, 0.5997], ["O", 0.0281, 0.2071, 0.7491], ["B", 0.191, 0.7963, 0.5934], ["O", 0.1804, 0.5898, 0.4644], ["O", 0.2438, 0.7069, 0.6096], ["O", 0.8661, 0.8737, 0.9784], ["O", 0.8608, 0.9068, 0.837], ["O", 0.0782, 0.7424, 0.9489], ["O", 0.2803, 0.1951, 0.9211], ["B", 0.341, 0.2967, 0.8471], ["O", 0.4352, 0.5635, 0.6478], ["Al", 0.6305, 0.1883, 0.9274], ["O", 0.4308, 0.313, 0.8734], ["Al", 0.3239, 0.5899, 0.6143], ["Al", 0.6423, 0.8354, 0.757], ["O", 0.5649, 0.6353, 0.8732], ["O", 0.1448, 0.3431, 0.5716], ["O", 0.7403, 0.7902, 0.798], ["O", 0.5896, 0.1302, 0.8807], ["O", 0.4631, 0.1453, 0.6173], ["Al", 0.8951, 0.5305, 0.7402], ["O", 0.8136, 0.7406, 0.9281], ["O", 0.927, 0.8422, 0.5405], ["O", 0.6507, 0.4316, 0.6429], ["B", 0.5642, 0.2011, 0.4953], ["B", 0.0818, 0.5489, 0.7907], ["O", 0.2216, 0.0174, 0.8427], ["Al", 0.8142, 0.198, 0.6039], ["O", 0.888, 0.2321, 0.9011], ["O", 0.6983, 0.297, 0.8955], ["B", 0.0516, 0.1317, 0.4839], ["Al", 0.8154, 0.6064, 0.9098], ["O", 0.3608, 0.3554, 0.9806], ["O", 0.6964, 0.902, 0.9455], ["O", 0.0319, 0.5499, 0.7548], ["B", 0.6879, 0.319, 0.6467], ["O", 0.2426, 0.9806, 0.9251], ["B", 0.5158, 0.6846, 0.9045], ["Al", 0.5345, 0.2502, 0.5805], ["O", 0.7438, 0.6942, 0.5091], ["O", 0.8695, 0.4104, 0.7113], ["Al", 0.3032, 0.0695, 0.8869]]}, "definitions": "The barrier for holes is the channel's valence edge less the insulator's, and that for electrons is the insulator's conduction edge less the channel's. By our own rule, the glass's valence edge passes over one filled level for every 20 anions, which in oxides usually puts it 0.2 to 0.7 eV under the highest, and with nitrogen can put it further. Its conduction edge passes over up to as many empty levels that are spread over fewer than ten atoms.", "run_times": ["r²SCAN and HSE06 on the channel's crystal in our DFT code (8 atoms): 28 s on 16 vCPUs (AMD EPYC).", "melt, quench and vibrations of the glass with PET-MAD, 6 runs (125 atoms): 2,730 to 4,845 s each on 4 vCPUs (AMD EPYC).", "r²SCAN relaxation of the glass in our DFT code, 6 runs (125 atoms): 120 to 436 s each on 16 vCPUs (AMD EPYC, Intel Xeon).", "levels of the glass in our DFT code, once with HSE06 and twice with dielectric-dependent PBE0, 6 runs (125 atoms): 251 to 324 s each on 16 vCPUs (AMD EPYC, Intel Xeon).", "melt and quench of the insulator on the channel with PET-MAD, 10 runs (275 atoms): 1,328 to 2,486 s each on 16 vCPUs (AMD EPYC).", "r²SCAN relaxation of the stack in our DFT code, 10 runs (275 atoms): 223 to 358 s each on 16 vCPUs (AMD EPYC, Intel Xeon)."]}